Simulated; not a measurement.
{"step": "AlH(CH3)2* → Al(CH3)2* + H*", "covered_by": "N(CH3)2*, 5 in the cell, or 4.3 a nm²", "face": "Al₃Sc(111)", "about": "Part of a network of reactions for the thermal atomic layer deposition of Al3Sc on itself. The slab was cut from the crystal at rev-vdW-DF2's lattice (a = 4.094 Å), and is 7.3 Å thick, with its lowest 50% of atoms held and Al and Sc outermost. In rev-vdW-DF2 it had the lowest surface energy of 9 endings of 5 low-index faces that aren't polar, each in its smallest cell, at chemical potentials midway between those of the film's equilibria with its two neighbouring solids. In rev-vdW-DF2's tests of this slab with Cl, CO and an adatom, a finer k-mesh than the energies' moved an energy of adsorption by up to 0.03 eV (2.3%), a wider cell (where the site was the same) by 0.04 eV (2.8%), and more held layers by 0.11 eV (7.6%), where the percentages are of those energies' mean size.", "method": "Plane-wave PAW DFT in our DFT code. rev-vdW-DF2 made the structures and vibrations, from starts that learned potentials proposed, and r²SCAN+rVV10, optB88-vdW and RPBE are single points on those structures. optB88-vdW is close kin to rev-vdW-DF2, so their agreement shows little. RPBE has no dispersion, so it binds large fragments too weakly, to the slab and to each other. A star marks what is adsorbed. Energies are electronic, with no zero-point energy unless they say so. PET-MAD ran with D3 dispersion. The slab is Al48Sc16, with its lowest 32 atoms held, in a cell of 1.16 nm² by 25 Å, with a dipole correction. Its k-mesh is 2×2 shifted for structures and 3×3 shifted for energies, which are extrapolated from a Gaussian smearing of 0.2 eV. Each energy had a search for lower electronic states. rev-vdW-DF2's also tested for a magnet, and the other methods have spin only where it found one. In a bond or a structure the slab's atoms are marked (s) and the layer's (l), and z is from the slab's highest atom under the layer alone. Atoms count as bonded within 1.22 times the sum of their covalent radii plus 0.1 Å, and hollows of different stacking aren't told apart. Wavenumbers are with the slab held still, so by the reduced mass the stretch of a bond to one of its atoms is too low, by up to about half where that atom is much the lighter. The layer is held still too, so the stretch of a heavy atom's bond to one of its light atoms can be several times too low. The layer's copies are spectators, and whatever the equation names is added to them. Every structure has that same count, which stay whole on the slab but are arranged anew, and its energy is taken against the layer alone, as its own search arranged it, which needn't be the lowest way. What is added can squeeze the spectators into the rest of a small cell, which can cost more than on a wide face at this coverage. Only a metal atom that is added, bare or in a complex, may bond to spectators, and not if one of its ligands is their like. Any other bond to one counts as another species, and so as another step. Whether such a layer would form, or last at a process's temperature, isn't tested here. Each reactant and product is at its lowest found, in a cell of its own with the whole layer. But AlH(CH3)2* was sought by landing the free molecule, so a lower form may lie behind a barrier. A path may pass through such a form, and the values still count from the given one.", "the_layer_alone_in_rev-vdW-DF2": {"copies_by_their_bonds": {"N to 1 Al and 1 Sc": 4, "N to 1 Sc": 1}}, "search": "The learned potential PET-MAD began 18 scans and 40 guesses with the bonds half made, tried tops in 64 further arrangements of the spectators, and refined the lowest. A further search put DFT's top on the clean face among the spectators. DFT tried only the lowest few paths, and a lower one may exist. Moves between sites, of the spectators too, are taken to be faster than the step.", "known_errors": ["Against 15 barriers of small molecules on Ru, Rh, Ir and NiAl, derived from measurements (three are those of functionals that match molecular beams, one of them RPBE), the mean absolute error was 0.41 eV (46% of the mean size) in rev-vdW-DF2, 0.50 (55%) in r²SCAN+rVV10, 0.35 (39%) in optB88-vdW and 0.16 (18%) in RPBE. On average rev-vdW-DF2 put the 7 from the gas 0.56 eV (77%) too low, the 5 splittings on the surface 0.29 eV (31%) too low and the 3 recombinations 0.28 eV (22%) too high. In rev-vdW-DF2, 29 differences between them of over 0.2 eV (0.87 on average) were 58% off, and 86% had the right sign. So rev-vdW-DF2 missed our pass mark (0.2 eV and 25%, with differences under 50% off and 85% right in sign). RPBE met it. Trends between faces are barely tested. No measured case had a halogen, a precursor or a large ligand, or was on Mo or a silicide.", "In all 26 whole reactions that were checked against tabulated enthalpies (of metal halides, carbonyls and RuO₄), all four methods put the way from the gaseous precursor to the film too far uphill, by a mean 1.6 to 1.9 eV a molecule (47% to 57% of the mean size). Their spread doesn't show this error, and how it's shared among the steps is unknown.", "That check is of clean faces. Among spectators only two values were checked, water's binding among O on Ru and CO's barrier to burning among O on Rh (with 0.44 of a layer, against the measured 0.5), and the mean absolute error was 0.18 eV (20% of the mean size) in rev-vdW-DF2, 0.33 (37%) in r²SCAN+rVV10, 0.18 (21%) in optB88-vdW and 0.27 (30%) in RPBE. These are too few for a pass.", "A lower arrangement may exist. A fragment that is no step's reactant has seldom had such a start.", "Of 161 random states and tops on covered faces, a search twice as long from another seed found one lower by over 0.1 eV for 29 (18%), by 1.12 eV at most, and only a higher one for 25. It found one for 1 of the 2 that had none.", "In 14 random cases with no spin in the narrower cells, VASP's r²SCAN+rVV10 gave the saddles' heights over their two ends within 0.008 eV of this program's on average (1.0% of their mean size), and 0.04 eV at worst."], "outcome": "The top is a saddle that was converged on DFT's forces, with a negative curvature along its mode. DFT relaxations from its two sides gave the structures before and after it. Those could stop at 0.05 eV/Å, so either may be a shelf and no true minimum.", "top_above_the_reactants_eV": {"covered": {"rev-vdW-DF2": 0.2, "r²SCAN+rVV10": 0.13, "optB88-vdW": 0.31, "RPBE": 0.41, "range": "0.28 eV, 107% of their mean size (0.18 eV without RPBE)"}, "clean": {"rev-vdW-DF2": 0.0, "r²SCAN+rVV10": 0.0, "optB88-vdW": 0.01, "RPBE": 0.0}}, "top_above_the_free_molecule_eV": {"covered": {"rev-vdW-DF2": -1.35, "r²SCAN+rVV10": -1.53, "optB88-vdW": -1.39, "RPBE": 0.0, "range": "1.53 eV, 143% of their mean size (0.18 eV without RPBE)", "signs": "too near zero to tell"}, "clean": {"rev-vdW-DF2": -1.62, "r²SCAN+rVV10": -1.81, "optB88-vdW": -1.59, "RPBE": -0.89}}, "top_above_the_products_eV": {"covered": {"rev-vdW-DF2": 0.35, "r²SCAN+rVV10": 0.4, "optB88-vdW": 0.34, "RPBE": 0.34, "range": "0.06 eV, 17% of their mean size (0.06 eV without RPBE)"}, "clean": {"rev-vdW-DF2": 0.3, "r²SCAN+rVV10": 0.33, "optB88-vdW": 0.31, "RPBE": 0.31}}, "reaction_energy_eV": {"covered": {"rev-vdW-DF2": -0.15, "r²SCAN+rVV10": -0.26, "optB88-vdW": -0.04, "RPBE": 0.07, "range": "0.33 eV, 254% of their mean size (0.22 eV without RPBE)", "signs": "differ, but only by RPBE's"}, "clean": {"rev-vdW-DF2": -0.3, "r²SCAN+rVV10": -0.33, "optB88-vdW": -0.31, "RPBE": -0.32}}, "rise_of_the_top_from_the_clean_face_eV": {"rev-vdW-DF2": 0.27, "r²SCAN+rVV10": 0.28, "optB88-vdW": 0.2, "RPBE": 0.89, "range": "0.69 eV, 168% of their mean size (0.08 eV without RPBE)", "signs": "agree"}, "rates": {"about": "By transition-state theory, at kT/h over the highest in free energy of the top and the two sides, with no tunnelling, diffusion or count of equivalent paths. Where two fragments meet, a constant is per site, and is to be multiplied by both coverages. The adsorbate's atoms vibrate harmonically on a rigid slab, with imaginary modes and those under 50 cm⁻¹ raised to that, which understates the entropy of what is loosely bound. They leave out the layer's own vibrations and the entropy of its arrangements.", "°C": [200, 300, 400], "forward": {"rev-vdW-DF2_zero_point_change_to_the_top_eV": -0.06, "rev-vdW-DF2_prefactor_over_the_top_at_300_°C_per_s": "3.4e+12", "log10_rate_constant_per_s": {"rev-vdW-DF2": [11.1, 11.3, 11.5], "r²SCAN+rVV10": [11.7, 11.9, 12.0], "optB88-vdW": [9.9, 10.4, 10.7], "RPBE": [8.8, 9.5, 9.9], "range": [2.9, 2.4, 2.1], "range_without_RPBE": [1.8, 1.5, 1.3]}}, "backward": {"rev-vdW-DF2_zero_point_change_to_the_top_eV": -0.04, "rev-vdW-DF2_prefactor_over_the_top_at_300_°C_per_s": "1.0e+13", "log10_rate_constant_per_s": {"rev-vdW-DF2": [9.7, 10.4, 10.8], "r²SCAN+rVV10": [9.2, 9.9, 10.4], "optB88-vdW": [9.7, 10.4, 10.8], "RPBE": [9.8, 10.4, 10.8], "range": [0.6, 0.5, 0.4], "range_without_RPBE": [0.5, 0.5, 0.4]}}, "from_the_gas": {"about": "Of an ideal gas that is trapped at every collision, and then either leaves or takes this step, on 15 sites a nm². It assumes a free way to where the path begins, which may be a ready hole in the layer, so the real chance may be orders of magnitude lower.", "collisions_per_site_and_s_at_10_Pa": [11000.0, 9600.0, 8900.0], "log10_chance_per_collision_if_the_way_in_is_free": {"rev-vdW-DF2": [0.0, 0.0, 0.0], "r²SCAN+rVV10": [0.0, 0.0, 0.0], "optB88-vdW": [0.0, 0.0, 0.0], "RPBE": [-6.7, -6.6, -6.4], "range": [6.7, 6.6, 6.4], "range_without_RPBE": [0.0, 0.0, 0.0]}}}, "in_rev-vdW-DF2": {"apart": {"AlH(CH3)2*": "H to 1 Sc; Al to a spectator's N", "Al(CH3)2*": "Al to 2 Al and 1 Sc; C to 1 Sc; H to 1 Sc; Al to a spectator's N", "H*": "H to 2 Al and 1 Sc"}, "along_the_path": {"before": {"eV_against_the_top_on_the_structures_mesh": -0.14, "parting_Al1–H10_Å": 1.76, "bonded": "Al to 1 Sc; H to 1 Sc; Al to a spectator's N"}, "top": {"eV_against_the_top_on_the_structures_mesh": 0.0, "parting_Al1–H10_Å": 2.02, "bonded": "Al to 2 Al and 1 Sc; C to 1 Sc; H to 1 Sc; Al to a spectator's N"}, "after": {"eV_against_the_top_on_the_structures_mesh": -0.25, "parting_Al1–H10_Å": 3.31, "bonded": "Al to 2 Al and 1 Sc; C to 1 Sc; H to 1 Sc; H to 2 Al and 1 Sc; Al to a spectator's N"}}, "at_the_top": {"bonds_to_the_slab_Å": {"Al1–Sc(s)": [2.97], "Al1–Al(s)": [2.98, 3.07], "C6–Sc(s)": [2.79], "H10–Sc(s)": [2.02]}, "own_bonds_Å": {"Al1–C2": 1.99, "Al1–C6": 1.99, "Al1–H10": 2.02}, "bader_charge_e": -0.26, "bader_charges_e": {"Al1": 2.17, "C2": -0.67, "C6": -0.73}, "work_function_eV": {"the_layer_alone": 3.33, "with_it": 3.35}, "wavenumbers_cm-1": "338i 113 150 165 176 198 205 219 271 314 563 571 575 644 655 715 779 1128 1182 1211 1337 1397 1411 1412 2818 2906 2946 2980 2991 3053", "to_the_nearest_spectators_Å": ["Al1–N(l) 1.96", "H8–H(l) 2.06", "H9–H(l) 2.15"], "structure_Å": "Al1 0.00 0.00 2.33; C2 0.87 0.19 4.11; H3 1.50 -0.68 4.33; H4 0.03 0.14 4.82; H5 1.44 1.10 4.36; C6 -0.68 -1.87 2.41; H7 -1.00 -2.53 1.58; H8 0.09 -2.43 2.96; H9 -1.57 -1.82 3.07; H10 1.24 -0.58 0.84; Sc(s) -0.23 -1.37 -0.30; Al(s) 1.11 1.17 -0.28; Al(s) -1.74 1.23 0.24; N(l) -1.51 1.26 2.30; H(l) 1.85 -3.49 2.94; H(l) -3.53 -2.43 2.45"}}, "notes": ["AlH(CH3)2* is bound differently on the clean face (Al to 2 Al and 1 Sc; C to 1 Sc; H to 1 Al and 1 Sc), so the two faces' values are of unlike states."], "doubts": ["The barrier to getting through the layer from the gas has no estimate here, and may be what limits this step.", "Some of these results are doubtful; see the notes after them."], "notes_on_the_results": {"doubts": ["In rev-vdW-DF2 1 of 6 starts of AlH(CH3)2* on the clean face didn't stay as they were. The lowest of those became Al(CH3)2* + H*, 0.02 eV below the given state, which may be short-lived."]}, "run_times": ["a search for a fragment's layers with the learned potential PET-MAD (172 atoms): 4,775 s on 16 vCPUs (AMD EPYC).", "anneals by molecular dynamics, and relaxations with a learned potential, and not DFT (109 atoms): 135 s on one shared H100.", "relaxations with a learned potential, and not DFT (109 atoms): 2 s on one shared H100.", "rev-vdW-DF2 relaxation of a slab in our DFT code, 5 runs (109 atoms): 115 to 171 s each on 16 vCPUs (AMD EPYC).", "rev-vdW-DF2 single point on a slab in our DFT code, with a search for lower electronic states, 3 runs (109 to 119 atoms): 21 to 265 s each on 16 vCPUs (AMD EPYC).", "a search for a fragment's poses with the learned potential PET-MAD (74 atoms): 1,032 s on 16 vCPUs (AMD EPYC).", "a search for a step's saddles with the learned potential PET-MAD, 3 runs (74 to 119 atoms): 726 to 1,958 s each on 16 vCPUs (AMD EPYC, Intel Xeon).", "a search for a fragment's poses among spectators with the learned potential PET-MAD (119 atoms): 941 s on 16 vCPUs (AMD EPYC).", "rev-vdW-DF2 search for a saddle and its ends in our DFT code, with the learned potential PET-MAD choosing the steps, 3 runs (119 atoms): 333 to 595 s each on 16 vCPUs (AMD EPYC).", "r²SCAN+rVV10 single point on a slab in our DFT code, with a search for lower electronic states, 2 runs (109 to 119 atoms): 109 to 140 s each on 16 vCPUs (AMD EPYC).", "optB88-vdW single point on a slab in our DFT code, with a search for lower electronic states, 2 runs (109 to 119 atoms): 39 to 45 s each on 16 vCPUs (AMD EPYC).", "RPBE single point on a slab in our DFT code, with a search for lower electronic states, 2 runs (109 to 119 atoms): 31 to 53 s each on 16 vCPUs (AMD EPYC, Intel Xeon).", "rev-vdW-DF2 force constants of an adsorbate by finite differences in our DFT code, 2 runs (119 atoms): 335 to 389 s each on 16 vCPUs (AMD EPYC)."]}